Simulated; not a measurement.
{"material": "amorphous SiO₂/largely crystalline HfO₂ with an oxide layer of 50% Nb and 50% Y", "family": "dipole layers between amorphous silica and largely crystalline hafnia", "design": {"dopant": "Nb", "codopant": "Y", "share": 50}, "added_cations_1e14_per_cm2": {"Nb": 3.63, "Y": 3.63}, "method": "Learned potentials made this structure. NEP89 quenched the two films, and PET-MAD relaxed them, and then, with every mass set to 25 u, melted the middle of the stack at 5000 K, held it at 3200 K for 4.5 ps, cooled it to 1400 K in 9 ps and then to 100 K, and relaxed it. r²SCAN at 500 eV (PAW, Γ point, dipole correction) then relaxed it for up to 12 steps, towards 0.12 eV/Å. Atoms tagged 0 stayed where the potentials put them, and those tagged 2 moved as one body. The undoped stacks' and crystalline oxides' values were calculated beforehand in the DFT code, with the same PAW files. A threshold shift is the vacuum step of a blank, which is the same stack with a layer of HfO₂, less this stack's.", "check_against_measurements": "This method missed its check: for six elements, differences between mean shifts were 0.32 V off, where 0.25 was allowed and predicting no change gives 0.44. That supports a large change's direction, and not its size. The other quantities are unchecked. No measured shift was compared for Nb. Measured with Y alone, in other stacks: −0.14 V for 0.1 nm of its oxide, and −0.22 V for 0.7 nm (Zheng et al., IEEE Transactions on Electron Devices, 2022).", "limits": "There is no silicon channel, gate metal or fixed charge, and the layer was put at the interface by hand. The potentials have no explicit long-range electrostatics. PET-MAD's energies favour large dipoles more than r²SCAN's do, so it probably exaggerates differences between layers. The slab's free faces can set its gap. The melt's height is fixed by an assumed volume for each oxide, which the added thickness mostly repeats.", "note": "This is one small glass. Its step scatters from glass to glass by 0.6 to 1.2 V, depending on the layer, so only the mean of many is a prediction. A state's shares are as the DFT code divides it among the atoms, and another division would give other shares.", "zero_of_the_shifts": "The blank only adds HfO₂ to HfO₂, which should shift nothing, yet its vacuum step lies 0.26 ± 0.05 V from that of the stack with no layer, for an unknown cause. So the zero of these shifts is unsure by about that much, and those from the blank were mostly more negative than the measured ones. This layer's mean shift is negative from the blank and positive from the stack with no layer, so the calculation doesn't show which way it moves a threshold.", "threshold_shift_of_all_cells_V": {"mean": -0.158, "standard_error": 0.061, "cells": 126, "mean_from_the_stack_with_no_layer": 0.104}, "r2SCAN": {"vacuum_step_hafnia_less_silica_eV": -1.52, "slab_gap_eV": 4.03, "highest_filled_state_shares": {"O": 0.95, "Si": 0.02, "Hf": 0.01, "Y": 0.01, "Nb": 0.01}, "lowest_empty_state_shares": {"O": 0.34, "Si": 0.01, "Hf": 0.08, "Y": 0.04, "Nb": 0.53}, "threshold_shift_V": -0.866, "largest_force_left_eV_per_angstrom": 0.107, "dopants": {"Nb": {"effective_coordination_number": 4.28, "oxygen_bond_angstrom": 1.887, "share_of_its_oxygens_on_Si": 0.28, "share_of_its_oxygens_on_Hf": 0.44}, "Y": {"effective_coordination_number": 5.98, "oxygen_bond_angstrom": 2.291, "share_of_its_oxygens_on_Si": 0.3, "share_of_its_oxygens_on_Hf": 0.57}}, "Si_O_Si_bridges": 43, "oxygens_on_one_Si": 10, "O_O_bonds": 0}, "structure_from_the_learned_potentials": {"cell_angstrom": [10.5, 10.5, 30.0], "elements": "O Si Si Si O O O Si O O O Si Si O Si O Si Si Si O Si O O Si O O O Si Si O O O O O Si O O Si O O Si O O O O Si O O Si O O O O Si O Si O O O Si Si O O Si O O O O O O O O Hf O O Hf O O O O Hf O O Hf Hf O Hf O O O Hf O Hf O O O O O Hf O Hf O O O Hf O O Hf O O Hf Hf O O Hf O O O O Hf Hf O O O O Hf O Hf O O Hf O O O Hf O O O Hf O Hf O O Hf O O O O O Y Nb O O O O Y Y Y Nb Nb O O Nb O O O O O", "tags": "111000111110010001101110010110011100010110000011001010110000011100100001212122111212211222111112212121112212111121222211221111222212112222221121111111111111111111111111", "positions_angstrom": [[3.503, 3.102, 12.66], [3.823, 4.333, 11.607], [6.334, 7.495, 9.423], [1.159, 3.825, 6.201], [6.919, 7.622, 6.217], [6.469, 1.469, 6.438], [10.128, 4.021, 10.111], [9.292, 2.708, 10.637], [8.825, 0.475, 13.838], [7.763, 0.398, 11.348], [3.866, 10.22, 11.477], [8.874, 3.632, 6.526], [10.361, 4.846, 8.702], [4.224, 6.874, 16.329], [3.841, 4.795, 6.005], [1.033, 4.197, 7.788], [7.846, 0.888, 7.115], [7.16, 1.207, 10.073], [4.686, 10.093, 10.073], [4.77, 3.497, 5.606], [0.892, 3.95, 15.923], [9.944, 1.326, 10.054], [2.457, 10.415, 13.491], [8.081, 8.376, 7.1], [1.217, 0.791, 8.438], [1.736, 4.002, 14.529], [1.856, 8.238, 7.618], [2.954, 6.965, 12.648], [0.404, 0.081, 9.628], [8.982, 2.022, 6.82], [10.392, 9.069, 9.07], [9.868, 4.213, 15.646], [5.526, 8.742, 10.052], [9.132, 1.755, 16.883], [2.26, 1.358, 7.335], [3.602, 4.779, 7.604], [3.718, 9.927, 8.828], [8.006, 1.314, 12.715], [2.317, 4.683, 5.412], [7.721, 2.741, 10.125], [3.242, 3.522, 14.27], [7.567, 8.204, 8.66], [1.594, 2.268, 6.186], [10.159, 4.002, 5.575], [4.715, 6.122, 5.683], [6.066, 3.047, 6.489], [2.74, 5.511, 11.928], [5.55, 0.966, 10.038], [0.318, 7.854, 8.094], [0.245, 6.421, 8.868], [1.284, 10.346, 10.96], [8.157, 9.908, 6.559], [3.566, 2.138, 15.002], [4.162, 3.597, 8.546], [9.068, 2.519, 12.245], [5.838, 6.344, 12.177], [7.372, 3.883, 5.964], [3.384, 2.216, 8.147], [7.768, 0.681, 8.701], [3.17, 9.232, 7.452], [5.41, 7.195, 6.693], [3.804, 3.85, 10.082], [6.662, 6.677, 10.79], [2.322, 9.778, 12.044], [5.585, 6.609, 8.208], [2.811, 0.039, 6.558], [4.228, 4.75, 14.625], [9.612, 7.793, 6.973], [8.996, 4.578, 7.849], [4.389, 8.449, 6.761], [5.712, 3.369, 8.061], [4.531, 7.312, 12.411], [4.261, 0.026, 24.159], [9.197, 8.965, 16.403], [5.733, 0.027, 22.774], [3.011, 0.007, 20.248], [2.968, 8.784, 24.531], [8.253, 7.025, 22.58], [7.09, 8.728, 20.947], [7.2, 7.003, 19.003], [0.153, 1.879, 18.437], [8.256, 3.526, 22.581], [5.946, 4.981, 17.178], [4.261, 3.527, 24.162], [6.845, 5.279, 23.065], [4.345, 9.97, 18.509], [0.656, 5.286, 19.028], [5.728, 7.028, 22.772], [0.162, 1.776, 24.582], [0.161, 8.778, 24.584], [5.856, 1.948, 19.366], [9.785, 5.358, 20.612], [8.574, 3.603, 20.449], [1.831, 1.64, 20.984], [2.083, 5.291, 20.849], [3.008, 0.028, 22.573], [5.409, 8.775, 24.587], [1.752, 8.858, 20.73], [9.513, 3.526, 24.162], [4.429, 10.203, 15.466], [1.594, 5.281, 23.06], [9.67, 3.858, 18.527], [6.368, 8.637, 17.354], [1.9, 8.596, 16.651], [1.598, 1.779, 23.059], [0.477, 7.03, 22.769], [1.452, 5.291, 16.829], [6.848, 1.777, 23.067], [9.633, 1.901, 20.324], [1.569, 3.46, 19.102], [5.732, 8.674, 19.414], [8.592, 7.058, 20.506], [5.733, 3.528, 22.775], [7.117, 5.257, 20.899], [1.597, 8.779, 23.057], [0.482, 0.028, 22.768], [0.159, 5.278, 24.584], [5.406, 5.278, 24.588], [9.575, 8.761, 20.465], [2.926, 3.288, 20.52], [9.511, 7.027, 24.161], [8.259, 0.021, 22.581], [4.267, 1.577, 20.485], [5.392, 1.712, 17.442], [4.633, 3.853, 19.615], [8.515, 0.066, 20.366], [3.006, 3.529, 22.578], [9.516, 0.025, 24.161], [8.219, 5.279, 24.535], [8.222, 1.779, 24.536], [8.111, 7.531, 17.181], [2.966, 5.283, 24.531], [2.422, 6.952, 14.194], [7.189, 3.492, 18.937], [6.846, 8.777, 23.065], [3.001, 7.036, 22.575], [0.48, 3.529, 22.769], [2.969, 1.78, 24.53], [4.258, 7.029, 24.16], [5.409, 1.777, 24.587], [2.999, 7.215, 20.484], [1.775, 0.417, 18.521], [8.219, 8.776, 24.538], [5.929, 5.258, 19.115], [6.787, 3.802, 14.965], [1.245, 2.552, 16.706], [6.843, 0.09, 19.138], [2.146, 8.163, 11.932], [5.314, 4.835, 11.901], [2.406, 0.523, 16.166], [9.166, 0.248, 15.687], [1.852, 6.956, 18.852], [0.462, 0.226, 15.52], [6.507, 1.633, 13.172], [4.66, 6.799, 19.43], [4.546, 0.881, 13.482], [0.537, 8.849, 18.607], [8.153, 3.757, 16.742], [2.49, 6.933, 16.101], [5.644, 10.422, 16.843], [7.769, 6.119, 15.971], [7.175, 1.868, 20.967], [5.99, 5.343, 15.226], [4.257, 8.891, 20.785], [9.676, 0.056, 18.692], [7.127, 0.269, 15.864], [6.556, 6.356, 13.614], [9.686, 6.923, 18.438]]}, "structure_after_r2SCAN": {"cell_angstrom": [10.5, 10.5, 30.0], "elements": "O Si Si Si O O O Si O O O Si Si O Si O Si Si Si O Si O O Si O O O Si Si O O O O O Si O O Si O O Si O O O O Si O O Si O O O O Si O Si O O O Si Si O O Si O O O O O O O O Hf O O Hf O O O O Hf O O Hf Hf O Hf O O O Hf O Hf O O O O O Hf O Hf O O O Hf O O Hf O O Hf Hf O O Hf O O O O Hf Hf O O O O Hf O Hf O O Hf O O O Hf O O O Hf O Hf O O Hf O O O O O Y Nb O O O O Y Y Y Nb Nb O O Nb O O O O O", "tags": "111000111110010001101110010110011100010110000011001010110000011100100001212122111212211222111112212121112212111121222211221111222212112222221121111111111111111111111111", "positions_angstrom": [[3.762, 3.015, 12.62], [3.963, 4.291, 11.604], [6.354, 7.472, 9.409], [1.159, 3.825, 6.201], [6.919, 7.622, 6.217], [6.469, 1.469, 6.438], [10.151, 4.014, 10.106], [9.348, 2.692, 10.653], [9.136, 0.37, 13.766], [7.862, 0.346, 11.353], [3.903, 10.156, 11.454], [8.874, 3.632, 6.526], [10.361, 4.846, 8.702], [4.564, 6.749, 16.295], [3.841, 4.795, 6.005], [1.033, 4.197, 7.788], [7.846, 0.888, 7.115], [7.221, 1.171, 10.108], [4.714, 10.059, 10.053], [4.77, 3.497, 5.606], [1.216, 3.826, 15.838], [9.993, 1.305, 10.078], [2.603, 10.368, 13.504], [8.081, 8.376, 7.1], [1.217, 0.791, 8.438], [2.074, 3.878, 14.465], [1.856, 8.238, 7.618], [3.098, 6.906, 12.701], [0.443, 0.058, 9.647], [8.982, 2.022, 6.82], [10.392, 9.069, 9.07], [10.199, 4.089, 15.534], [5.521, 8.694, 10.042], [9.439, 1.636, 16.781], [2.26, 1.358, 7.335], [3.602, 4.779, 7.604], [3.718, 9.927, 8.828], [8.201, 1.215, 12.736], [2.317, 4.683, 5.412], [7.765, 2.707, 10.174], [3.581, 3.4, 14.24], [7.567, 8.204, 8.66], [1.594, 2.268, 6.186], [10.159, 4.002, 5.575], [4.715, 6.122, 5.683], [6.066, 3.047, 6.489], [2.882, 5.454, 11.976], [5.607, 0.917, 10.106], [0.318, 7.854, 8.094], [0.245, 6.421, 8.868], [1.33, 10.268, 10.975], [8.157, 9.908, 6.559], [3.906, 2.008, 14.948], [4.162, 3.597, 8.546], [9.173, 2.483, 12.26], [5.978, 6.314, 12.144], [7.372, 3.883, 5.964], [3.384, 2.216, 8.147], [7.768, 0.681, 8.701], [3.17, 9.232, 7.452], [5.41, 7.195, 6.693], [3.837, 3.844, 10.08], [6.765, 6.673, 10.753], [2.387, 9.722, 12.068], [5.585, 6.609, 8.208], [2.811, 0.039, 6.558], [4.568, 4.618, 14.607], [9.612, 7.793, 6.973], [8.996, 4.578, 7.849], [4.389, 8.449, 6.761], [5.712, 3.369, 8.061], [4.669, 7.266, 12.432], [4.664, -0.106, 24.037], [9.571, 8.827, 16.37], [6.136, -0.104, 22.652], [3.378, -0.126, 20.126], [3.372, 8.652, 24.409], [8.657, 6.894, 22.457], [7.476, 8.594, 20.834], [7.57, 6.87, 18.91], [0.506, 1.756, 18.324], [8.66, 3.395, 22.459], [6.376, 4.884, 17.079], [4.664, 3.395, 24.039], [7.248, 5.148, 22.943], [4.689, 9.817, 18.398], [1.032, 5.151, 18.917], [6.132, 6.896, 22.65], [0.565, 1.645, 24.46], [0.565, 8.646, 24.462], [6.229, 1.814, 19.236], [10.17, 5.219, 20.519], [8.961, 3.472, 20.332], [2.221, 1.511, 20.872], [2.467, 5.175, 20.719], [3.411, -0.104, 22.451], [5.812, 8.644, 24.465], [2.12, 8.722, 20.597], [9.916, 3.395, 24.04], [4.754, 10.039, 15.343], [1.998, 5.15, 22.938], [10.04, 3.735, 18.419], [6.699, 8.468, 17.258], [2.281, 8.537, 16.607], [2.002, 1.647, 22.936], [0.88, 6.898, 22.647], [1.767, 5.13, 16.776], [7.252, 1.645, 22.945], [10.012, 1.771, 20.222], [1.936, 3.324, 19.003], [6.098, 8.525, 19.319], [8.983, 6.92, 20.384], [6.136, 3.396, 22.652], [7.502, 5.117, 20.783], [2.001, 8.648, 22.935], [0.885, -0.103, 22.646], [0.563, 5.147, 24.462], [5.81, 5.146, 24.465], [9.946, 8.634, 20.335], [3.312, 3.154, 20.395], [9.914, 6.896, 24.039], [8.662, -0.111, 22.459], [4.64, 1.441, 20.345], [5.759, 1.544, 17.32], [5.0, 3.702, 19.45], [8.873, -0.064, 20.25], [3.409, 3.398, 22.455], [9.919, -0.107, 24.038], [8.623, 5.148, 24.413], [8.625, 1.648, 24.414], [8.46, 7.393, 17.081], [3.369, 5.151, 24.409], [2.655, 6.84, 14.265], [7.566, 3.352, 18.822], [7.25, 8.646, 22.942], [3.405, 6.905, 22.453], [0.884, 3.398, 22.647], [3.373, 1.648, 24.408], [4.661, 6.897, 24.038], [5.813, 1.645, 24.465], [3.364, 7.087, 20.35], [2.122, 0.306, 18.427], [8.623, 8.645, 24.415], [6.31, 5.115, 19.018], [7.164, 3.743, 14.818], [1.569, 2.426, 16.612], [7.198, -0.06, 19.033], [2.251, 8.097, 12.011], [5.455, 4.813, 11.838], [2.746, 0.393, 16.09], [9.493, 0.113, 15.618], [2.265, 6.823, 18.657], [0.782, 0.093, 15.524], [6.732, 1.498, 13.288], [5.042, 6.639, 19.369], [4.769, 0.731, 13.394], [0.866, 8.739, 18.467], [8.492, 3.637, 16.62], [2.822, 6.827, 16.166], [5.97, 10.243, 16.73], [8.134, 6.055, 15.801], [7.553, 1.732, 20.843], [6.339, 5.257, 15.129], [4.625, 8.756, 20.673], [10.012, -0.056, 18.574], [7.477, 0.052, 15.792], [6.779, 6.326, 13.53], [10.052, 6.774, 18.346]]}, "run_times": ["melt and quench of 2 cells with the learned potential PET-MAD, 64 runs (168 atoms): 2,430 to 6,181 s each on 4 vCPUs (AMD EPYC, Intel Xeon).", "r²SCAN relaxation, 128 runs (168 atoms): 105 to 1,023 s each on 16 vCPUs (AMD EPYC, Intel Xeon).", "HSE06 single point, 4 runs (168 atoms): 433 to 1,474 s each on 16 vCPUs (AMD EPYC, Intel Xeon)."]}